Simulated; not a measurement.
{"formula": "Sc2Cr4Si5", "space_group": "Ibam", "property": "vacancy", "of": {"defect": "Sc vacancy", "charge": 0}, "method": {"name": "r²SCAN supercell, relaxed in a fixed cell", "program": "dft", "known_error": "In 25 pure metals the vacancy's energy was 0.3 eV from the measured one on average and up to 1.1 eV off; no alloy or metallic compound was checked, and of magnetic compounds only two oxides, whose O vacancies were 0.3 and 0.9 eV too high."}, "notes": ["It is in an antiferromagnetic supercell of 110 atoms that repeats every 11.6 Å.", "In the compound the chemical potential of Sc is at most its element's, and wherever it is lower, the vacancy costs less by as much.", "The remaining notes are on the crystal's structure and ground state.", "r²SCAN puts the magnetic metals Cr, Fe and Co too low in energy beside many of their compounds, so one that has been made can seem unstable, most of all where that element is among its competing phases.", "r²SCAN can give a metal moments that are too large, or that the real one lacks, and can choose the wrong order."], "caution": "The crystal's structure or ground state is in some doubt; see the notes after the results.", "structure": {"cell": {"a": 7.591, "b": 16.163, "c": 4.931}, "sites": [["Sc", "8j", 0.12, 0.1417, 0], ["Cr", "8g", 0, 0.309, 0.25], ["Cr", "8j", 0.2448, 0.4382, 0], ["Si", "4a", 0, 0, 0.25], ["Si", "8j", 0.0773, 0.5632, 0], ["Si", "8j", 0.2043, 0.7905, 0]], "relaxed_in": "r²SCAN", "starting_structure": "a calculated one from the Materials Project"}, "values": {"formation_energy_with_its_atom_put_in_its_element_eV": 2.67, "the_same_with_no_atom_moved_eV": 3.19, "element_as": "hcp Sc (space group P6_3/mmc, ferromagnetic in r²SCAN, unlike the real metal; the moments lower that metal by about 40 meV per Sc atom)", "change_of_net_moment_muB": 0.1}, "ground_state": {"method": "r²SCAN", "program": "dft", "energy_above_hull_meV_per_atom": 3, "magnetic_order": "antiferromagnetic"}, "notes_on_the_results": {"notes": ["Relaxing moves the nearest atoms: 7 Si by 0.07 to 0.26 Å inwards; 5 Cr by 0.02 Å outwards; 2 Sc by 0.05 Å inwards.", "A learned potential (PET-OMat) gave DFT its first guess, and found no other low minimum by pushing the atoms around this vacancy.", "The remaining notes are on the crystal's structure and ground state.", "In its magnetic order, a distortion shifts atoms by up to 0.01 Å, which is averaged out in the structure that is given."]}, "run_times": {"this_property": ["The learned potential PET-OMat, relaxations of a supercell with a vacancy (109 atoms, 1 defect position): 35 s on 16 vCPUs (Intel Xeon).", "r²SCAN relaxation in a fixed cell, 2 runs (12 k-points, spin-polarised, 5 steps): 3.4 min (110 atoms) and 5.0 min (109 atoms) on 16 vCPUs (AMD EPYC).", "r²SCAN single point, 3 runs (spin-polarised): from 19 s (22 atoms, 60 k-points) to 3.0 min (22 atoms, 500 k-points) on 16 vCPUs (AMD EPYC), summing to 6.3 min.", "r²SCAN single point (109 atoms, 100 k-points, spin-polarised): 11 min on 32 vCPUs (AMD EPYC).", "Together these used 10 vCPU-hours.", "Its runs, timed or not, include those on the perfect crystal, but not any shared ones behind its element's energy."]}}